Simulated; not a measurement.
{"formula": "PdZrF6", "space_group": "P-31c", "property": "orbital make-up of the electronic states", "method": {"name": "r²SCAN, with Löwdin's projections of the states", "program": "our DFT code", "known_error": "In our tests on 61 crystals, our DFT code and VASP agreed within 0.05 eV on a centre and 1 point on a share nine times in ten, but another choice of orbitals often changes a share by 10 to 60% of itself, and typically moves a centre by 0.1 eV, or by 0.3 for an early metal's d and 0.7 for a metal's p."}, "notes": ["Our DFT code projects the states on free atoms' orbitals, made orthogonal by Löwdin's method, and our own script averages over energy, so counts and shares are approximate.", "A shell's centre is the mean energy of the middle 80% of its filled states, over all its element's atoms, and its marks are the means around their 10% and 90% points. Its count includes its share of the bonds, so a formally empty shell has one too.", "What a shell has below the lowest energy that is counted, as in the 2s bands of N, O and F, is left out, so its count can be short.", "Energies are from the valence-band top, and states are counted down to −12 eV. A shell may have gaps between its marks, so its centre is a mean and needn't be a level. Weight in a distant band can pull a mark far out, and the centre too.", "The shares of the highest filled and the lowest empty state are means over any states that are degenerate with them. Those within 0.3 eV can differ, since a flatter band nearby can outweigh that state.", "The rest of the states lies in shells that aren't named, such as most elements' outer s, or in no orbital, as between the atoms. Most metals' empty p shells aren't projected on, so their neighbours' counts and shares take in part of that weight.", "The remaining notes are on the crystal's structure and ground state.", "r²SCAN can choose the wrong magnetic order, or give one to a crystal that really has none."], "caution": "The crystal's structure or ground state is in some doubt; see the notes after the results.", "structure": {"cell": {"a": 5.169, "c": 10.053}, "sites": [["Pd", "2c", "1/3", "2/3", 0.25], ["Zr", "2b", 0, 0, 0], ["F", "12i", 0.0135, 0.3226, 0.1181]], "relaxed_in": "r²SCAN", "starting_structure": "a calculated one from the Alexandria database"}, "values": {"filled_shells": {"Pd 4d": {"electrons_per_atom": 8.2, "centre_eV": -1.24, "lower_mark_eV": -4.7, "upper_mark_eV": -0.1}, "Zr 4d": {"electrons_per_atom": 1.5, "centre_eV": -4.39, "lower_mark_eV": -5.5, "upper_mark_eV": -2.4}, "F 2p": {"electrons_per_atom": 5.6, "centre_eV": -3.42, "lower_mark_eV": -5.0, "upper_mark_eV": -2.1}}, "shares_within_0.3_eV_of_the_valence_band_top_percent": {"Pd 4d": 71, "F 2p": 25, "Zr 4d": 1, "the rest": 3}, "shares_within_0.3_eV_of_the_conduction_band_bottom_percent": {"Pd 4d": 77, "F 2p": 16, "Zr 4d": 3, "the rest": 4}, "shares_of_the_highest_filled_state_percent": {"Pd 4d": 58, "F 2p": 38, "the rest": 4}, "shares_of_the_lowest_empty_state_percent": {"Pd 4d": 76, "F 2p": 14, "Zr 4d": 5, "the rest": 5}}, "ground_state": {"method": "r²SCAN", "program": "our DFT code", "energy_above_hull_meV_per_atom": 47, "magnetic_order": "antiferromagnetic"}, "notes_on_the_results": {"notes": ["The remaining notes are on the crystal's structure and ground state.", "Another structure of this formula, one from the Materials Project in space group R-3, lies 7 meV per atom below the crystal.", "Without a U, the gap in r²SCAN of a compound with moments on an open d shell can be several times too narrow."]}, "run_times": {"this_property": ["Our DFT code, r²SCAN single point with density of states (32 atoms, 45 k-points, 462-point k-mesh for the density of states, spin-polarised): 2.2 min on 16 vCPUs (Intel Xeon)."]}}